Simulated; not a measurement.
{"formula": "La6SiP2S3", "space_group": "C2/m", "property": "plasma frequency and Fermi velocity", "method": {"name": "r²SCAN+rVV10", "program": "The DFT code and BoltzTraP2 26.3.1", "known_error": "In our tests on 28 metals, its plasma frequencies missed the measured ones by 13% in the median and were mostly too high, most of all in the magnets Fe and FeSn, at 1.7 and 2.6 times the measured."}, "notes": ["BoltzTraP2 interpolated the bands from 533 irreducible k-points. The sums over the Fermi surface are at 300 K, without spin–orbit coupling. The plasma frequency is Drude's, unscreened. All electrons are taken to have one mean free path λ, which isn't calculated. Correlations that make electrons heavier are left out."], "structure": {"cell": {"a": 18.482, "b": 4.246, "c": 8.481, "beta": 103.13}, "sites": [["La", "4i", 0.166, 0, 0.0863], ["La", "4i", 0.1679, 0, 0.5798], ["La", "4i", 0.499, 0, 0.7502], ["Si", "2a", 0, 0, 0], ["P", "4i", 0.3321, 0, 0.6647], ["S", "2c", 0, 0, 0.5], ["S", "4i", 0.3329, 0, 0.1681]], "relaxed_in": "r²SCAN+rVV10", "starting_structure": "a calculated one from the Alexandria database"}, "values": {"plasma_frequency_eV": 3.55, "rms_fermi_velocity_1e5_m_per_s": 6.55, "resistivity_times_mean_free_path_1e-16_ohm_m2": 26.4, "lowest_plasma_frequency_eV": 3.5, "highest_plasma_frequency_eV": 3.66, "resistivity_times_mean_free_path_along_best_axis_1e-16_ohm_m2": 25.8, "resistivity_times_mean_free_path_along_worst_axis_1e-16_ohm_m2": 27.5}, "ground_state": {"method": "r²SCAN+rVV10", "program": "dft", "energy_above_hull_meV_per_atom": 15, "magnetic_order": "none"}, "notes_on_the_results": {"notes": ["The plasma frequency is 3.66 eV at 15° from the normal to the bc plane and 3.50 across that direction, with a root mean square of 3.55. On their own k-mesh, these sums have 0.30 states per eV and atom at the Fermi level.", "The resistivity times λ is 25.8 × 10⁻¹⁶ Ω m² at 19° from [101], 26.0 along b and 27.5 at 22° from [10−1], with a harmonic mean of 26.4."]}, "run_times": {"this_property": ["r²SCAN+rVV10 single point with band energies, 5 runs (12 atoms, 162 k-points): from 14 s (bands at 80 k-points) to 36 s (bands at 320 k-points) on 16 vCPUs (AMD EPYC), summing to 2.0 min.", "BoltzTraP2, band interpolation and Boltzmann transport, 3 runs (12 atoms, 4 bands): from 4 s (80 irreducible k-points) to 5 s (533 irreducible k-points) on 4 vCPUs (AMD EPYC), summing to 13 s.", "Together these used 33 vCPU-minutes."]}}